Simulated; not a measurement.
{"formula": "CdFeSnO4", "space_group": "Imma", "property": "magnetic ground state among collinear orders", "method": {"name": "r²SCAN+U (U = 2.5 eV on Fe)", "program": "dft", "known_error": "On oxides and halides with a U in our tests, it told rightly whether a magnet has a net moment or is an antiferromagnet in 158 of 184, missed measured ordered moments by 0.3 μB on average, and gave an order to 10 of 11 that really have none. Its competing phases and elements may have used any of our builds. Put on one zero, their energies agreed within 0.13 meV per atom in nine of ten, but about one magnetic run in fifty ended in another state."}, "notes": ["The moments are spins alone, and a site's is that within a sphere whose radius is about 0.4 of its atom's shortest bond.", "A label such as O1 counts that element's sites, in the structure's order.", "The values with spin–orbit coupling rest on a further run, with no atom moved and the spins started along c. All the others leave it out."], "caution": "Some of these results are doubtful; see the notes after them.", "values": {"magnetic_order": "antiferromagnetic", "kind_of_order_is_decided_in_this_method": false, "net_moment_μB_per_formula_unit": 0.0, "site_moments_μB": {"Fe": [3.47, -3.47], "O1": [0.06, -0.06]}, "with_spin_orbit": {"sizes_of_spin_moments_μB": {"Fe": 3.48}}, "without_it_on_the_same_k_points": {"sizes_of_spin_moments_μB": {"Fe": 3.48}}, "list_of_orders": [{"order": "the ground state's order (spins opposed in none of the Fe–Fe pairs at 3.15 Å, all at 5.56 Å, none at 6.36 Å and all at 6.39 Å)", "energy_meV_per_magnetic_atom": -2.9}, {"order": "spins opposed in none of the Fe–Fe pairs at 3.15 Å, half at 5.56 Å, all at 6.36 Å and half at 6.39 Å", "energy_meV_per_magnetic_atom": -2.2}, {"order": "spins opposed in half of the Fe–Fe pairs at 3.15 Å, half at 5.56 Å, all at 6.36 Å and half at 6.39 Å", "energy_meV_per_magnetic_atom": -1.2}, {"order": "spins opposed in half of the Fe–Fe pairs at 3.15 Å, half at 5.56 Å, none at 6.36 Å and half at 6.39 Å", "energy_meV_per_magnetic_atom": -0.9}, {"order": "parallel spins", "energy_meV_per_magnetic_atom": 0}, {"order": "spins opposed in all of the Fe–Fe pairs at 3.15 Å, none at 5.56 Å, none at 6.36 Å and all at 6.39 Å", "energy_meV_per_magnetic_atom": 0.6}]}, "structure": {"cell": {"a": 6.302, "b": 6.362, "c": 9.108}, "sites": [["Cd", "4e", 0, 0.25, 0.6403], ["Fe", "4c", 0.25, 0.25, 0.25], ["Sn", "4a", 0, 0, 0], ["O", "8h", 0, 0.0302, 0.2235], ["O", "8i", 0.2186, 0.25, 0.0034]], "relaxed_in": "r²SCAN+U (U = 2.5 eV on Fe)", "starting_structure": "a calculated one from the Alexandria database"}, "ground_state": {"method": "r²SCAN+U", "program": "dft", "energy_above_hull_meV_per_atom": 1}, "notes_on_the_results": {"notes": ["By their coarse meshes of k-points, the list's energies can be several meV off.", "The magnetic order is undecided, since the lowest states are too close to rank with confidence. One of them has a net moment of 4.0 μB per formula unit, and the values are for another. Spins are parallel out to 3.15 Å, and opposed in all of the Fe–Fe pairs at 5.56 Å and in none at 6.30 Å. The spins form alternating (001) layers, 4.6 Å apart.", "This is the lowest state found from nine collinear starts. The list's distances and energies, per Fe, are from rougher runs with fewer k-points, on the structure relaxed from parallel spins. With the full k-points, and relaxed only where that promised a gain, this state lies 3.3 meV per Fe below parallel spins. Relaxing this order promised next to no gain, so its structure is the one to which the parallel start relaxed. The list leaves out further states, from +1.4 up.", "The electrons with a U may settle in several states, and this is the lowest that a search found in this cell.", "The crystal comes out as a metal with its U, which suits insulators: a U favours moments, and an order of charges or orbitals that would open a gap can be missed."]}}